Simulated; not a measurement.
{"formula": "Ga2SbP", "space_group": "P-4m2", "property": "Seebeck coefficient against doping and temperature", "of": {"carriers": "holes"}, "method": {"name": "Boltzmann equation at a constant relaxation time, on HSE06's bands with spin–orbit coupling, as our own script fitted them to its levels and r²SCAN's", "program": "The DFT code and BoltzTraP2 26.3.1", "known_error": "In our tests on 16 doped crystals with gaps under 1 eV in r²SCAN, it missed 66 measured coefficients by 20 μV/K in the median, and nine in ten by under 70."}, "notes": ["BoltzTraP2 interpolated the bands from 216 k-points that symmetry leaves distinct, and misses further points near the edges by about 1 meV.", "Each mass is that of one parabolic band with as many holes and the same conductivity or Seebeck coefficient. Those are of the holes alone, and count the undoped crystal's own among them.", "The values without an axis are for grains of all orientations side by side.", "While one sign of carrier conducts, the coefficient depends on how the relaxation time changes with energy, and not on its length. The second set of values has scattering in proportion to the density of states, which in doped crystals missed measurements by more, nearly always falling short, and sometimes had the wrong sign.", "Doping only moves the Fermi level in the static crystal's bands, which is crude at 10²¹ per cm³. Phonon drag and polarons are left out, and whether the crystal can be so doped or so heated isn't calculated.", "The remaining notes are on the crystal's structure and ground state.", "With spin–orbit coupling a gap in r²SCAN+rVV10 is usually too narrow, so it needn't be nearer the real one than the gap without."], "caution": "Some of these results are doubtful; see the notes after them.", "structure": {"cell": {"a": 4.075, "c": 5.787}, "sites": [["Ga", "2g", 0, 0.5, 0.2761], ["Sb", "1a", 0, 0, 0], ["P", "1c", 0.5, 0.5, 0.5]], "relaxed_in": "r²SCAN+rVV10", "starting_structure": "a calculated one from the Open Quantum Materials Database"}, "values": {"net_doping_per_cm3": [1e+18, 1e+19, 1e+20, 1e+21], "seebeck_coefficient_microvolt_per_K": {"300 K": [295, 145, 78, null], "600 K": [452, 272, 144, null], "900 K": [434, 360, 200, null]}, "seebeck_coefficient_with_scattering_by_density_of_states_microvolt_per_K": {"300 K": [204, 54, 25, null], "600 K": [323, 145, 53, null], "900 K": [254, 218, 87, null]}, "seebeck_coefficient_by_axis_microvolt_per_K": {"a": {"300 K": [289, 139, 77, null], "600 K": [445, 266, 143, null], "900 K": [435, 356, 200, null]}, "c": {"300 K": [322, 168, 80, null], "600 K": [474, 290, 147, null], "900 K": [429, 369, 201, null]}}, "conductivity_over_relaxation_time_1e18_per_ohm_m_s": {"300 K": [0.12, 0.99, 7.2, null], "600 K": [0.089, 0.84, 7.1, null], "900 K": [0.089, 0.75, 6.9, null]}, "conductivity_over_relaxation_time_by_axis_1e18_per_ohm_m_s": {"a": {"300 K": [0.15, 1.2, 7.9, null], "600 K": [0.1, 0.96, 7.9, null], "900 K": [0.1, 0.84, 7.6, null]}, "c": {"300 K": [0.068, 0.64, 5.8, null], "600 K": [0.061, 0.6, 5.6, null], "900 K": [0.067, 0.57, 5.4, null]}}, "undoped_seebeck_coefficient_microvolt_per_K": {"600 K": -219, "900 K": -153}, "undoped_seebeck_coefficient_with_scattering_by_density_of_states_microvolt_per_K": {"600 K": -346, "900 K": -234}, "undoped_seebeck_coefficient_by_axis_microvolt_per_K": {"a": {"600 K": -186, "900 K": -142}, "c": {"600 K": -306, "900 K": -183}}, "undoped_conductivity_over_relaxation_time_1e18_per_ohm_m_s": {"600 K": 0.0025, "900 K": 0.053}, "undoped_conductivity_over_relaxation_time_by_axis_1e18_per_ohm_m_s": {"a": {"600 K": 0.0028, "900 K": 0.057}, "c": {"600 K": 0.0021, "900 K": 0.043}}, "undoped_carriers_of_each_sign_per_cm3": {"600 K": 1e+16, "900 K": 2.5e+17}, "fermi_level_below_the_valence_band_top_eV": {"300 K": [-0.02, 0.06, 0.21, null], "600 K": [-0.12, 0.01, 0.18, null], "900 K": [-0.25, -0.07, 0.14, null]}, "conductivity_mass_in_electron_masses": {"300 K": [0.23, 0.29, 0.39, null], "600 K": [0.32, 0.34, 0.4, null], "900 K": [0.37, 0.38, 0.41, null]}, "seebeck_mass_in_electron_masses": {"300 K": [0.21, 0.27, 0.58, null], "600 K": [0.36, 0.41, 0.62, null], "900 K": [0.53, 0.55, 0.69, null]}, "highest_power_factor_over_relaxation_time_1e10_W_per_m_K2_s": {"300 K": 5.2, "600 K": 21, "900 K": 48}, "doping_at_that_power_factor_per_cm3": {"300 K": 3e+20, "600 K": 9e+20, "900 K": 1e+21}, "seebeck_coefficient_at_that_power_factor_microvolt_per_K": {"300 K": 51, "600 K": 63, "900 K": 93}, "with_a_coefficient_of_at_least_100_microvolt_per_K": {"highest_power_factor_over_relaxation_time_1e10_W_per_m_K2_s": {"300 K": 3.1, "600 K": 19, "900 K": 45}, "doping_at_that_power_factor_per_cm3": {"300 K": 4e+19, "600 K": 3e+20, "900 K": 7e+20}, "seebeck_coefficient_at_that_power_factor_microvolt_per_K": {"300 K": 101, "600 K": 101, "900 K": 101}}, "gap_of_these_bands_eV": 0.68}, "ground_state": {"method": "r²SCAN+rVV10", "program": "dft", "energy_above_hull_meV_per_atom": 77, "magnetic_order": "none"}, "notes_on_the_results": {"notes": ["The bands are r²SCAN's, corrected by a fit to HSE06's own levels at 64 k-points. Near the edges the fit misses a point that is left out of it by about 2 meV, on average.", "The bands have a gap of 0.68 eV, against a gap of 0.36 eV in r²SCAN with spin–orbit coupling.", "Within 0.3 eV of their top, the valence bands have maxima at Γ (one valley) and at Γ (one valley, 0.21 eV lower).", "The undoped crystal's own electrons and holes change the coefficient by 10 μV/K or more up to 10¹⁸ per cm³ at 900 K, and the second set's often at heavier doping and lower temperature too. Those values hang on the gap, and on giving electrons and holes the same relaxation time.", "The undoped values hang on the gap, and the coefficient above all on the assumption that electrons and holes have the same relaxation time. At 600 K they hold only for a perfect crystal, since a real one's defects can outnumber so few carriers. At 300 K the gap is too wide for the sums to give them.", "A null Seebeck coefficient at one doping is where the Fermi level would lie over 0.5 eV beyond the gap, which wasn't calculated.", "The highest power factor is sought among the dopings of 10¹⁷ to 10²¹ per cm³ that give the coefficient the carriers' own sign, and leave the Fermi level within 0.5 eV of the gap. At 600 and 900 K it is still rising at one of those limits. At 300, 600 and 900 K its coefficient is under 100 μV/K in size, so the carriers' own conduction of heat would leave a poor thermoelectric.", "The remaining notes are on the crystal's structure and ground state.", "In r²SCAN+rVV10, a gap as narrow as this crystal's is often half the real one, or less."]}, "run_times": {"this_property": ["r²SCAN single point, 2 runs (4 atoms): 6 s (96 k-points) and 8 s (392 k-points) on 4 vCPUs (AMD EPYC).", "r²SCAN single point with band energies, 2 runs (4 atoms, 256 k-points): 7 s (bands at 13 k-points) and 14 s (bands at 144 k-points) on 4 vCPUs (AMD EPYC).", "r²SCAN+SOC single point with band energies, 3 runs (4 atoms, 245 k-points): from 12 s (bands at 16 k-points) to 17 s (bands at 50 k-points) on 4 vCPUs (AMD EPYC), summing to 43 s.", "r²SCAN+SOC single point with band energies, 2 runs (4 atoms, 245 k-points): 7 s (bands at 81 k-points) and 11 s (bands at 86 k-points) on 16 vCPUs.", "Gaussian-process model of a hybrid's correction to the bands, 3 runs: 1 to 2 s each on 4 vCPUs, summing to 5 s.", "HSE06+SOC single point with band energies, 2 runs (4 atoms, 72 k-points, light settings): 28 s (bands at 28 k-points) and 43 s (bands at 20 k-points) on 16 vCPUs (AMD EPYC).", "BoltzTraP2, band interpolation and Boltzmann transport (4 atoms, 12 bands, 216 irreducible k-points): 16 s on 4 vCPUs (Intel Xeon).", "BoltzTraP2, band interpolation and search for valleys (4 atoms, 12 bands, 216 irreducible k-points): 15 s on 4 vCPUs (AMD EPYC).", "Together these used 31 vCPU-minutes."]}}